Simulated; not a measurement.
{"formula": "IrP3O9", "space_group": "P-1", "property": "Seebeck coefficient against doping and temperature", "of": {"carriers": "electrons"}, "method": {"name": "Boltzmann equation at a constant relaxation time, on HSE06's bands with spin–orbit coupling, as our own script fitted them to its levels and r²SCAN's", "program": "The DFT code and BoltzTraP2 26.3.1", "known_error": "In our only tests with gaps over 1 eV in r²SCAN, on three oxides and TiCoSb, whose gaps reach 2.2 eV, it fell short of all 14 measured coefficients, typically by a third. Our checks add no k-points between the lines that a note describes, so a value can occasionally be off by several times what they show, above all where many bands cross near an edge, as in a supercell."}, "notes": ["Each mass is that of one parabolic band with as many electrons and the same conductivity or Seebeck coefficient.", "The values without an axis are for grains of all orientations side by side. In so low a symmetry the axes are the conductivity's principal ones, which are found anew at each doping and temperature.", "While one sign of carrier conducts, the coefficient depends on how the relaxation time changes with energy, and not on its length. The second set of values has scattering in proportion to the density of states, which in doped crystals missed measurements by more, nearly always falling short, and sometimes had the wrong sign.", "The highest power factor is sought among the dopings of 10¹⁷ to 10²¹ per cm³ that give the coefficient the carriers' own sign, and leave the Fermi level within 0.5 eV of the gap.", "Doping only moves the Fermi level in the static crystal's bands, which is crude at 10²¹ per cm³. Phonon drag and polarons are left out, and whether the crystal can be so doped or so heated isn't calculated.", "The remaining notes are on the crystal's structure and ground state.", "In our tests on compounds of Rh, Ir, Pd, Pt or Au with oxygen or a halogen, the gap in r²SCAN was typically 30 to 50% narrower than HSE06's, which may itself be too wide.", "With spin–orbit coupling a gap in r²SCAN is usually too narrow, so it needn't be nearer the real one than the gap without."], "structure": {"cell": {"a": 5.012, "b": 7.053, "c": 10.382, "alpha": 98.48, "beta": 92.13, "gamma": 92.15}, "sites": [["Ir", "1a", 0, 0, 0], ["Ir", "1g", 0, 0.5, 0.5], ["P", "2i", 0.2363, 0.3076, 0.2303], ["P", "2i", 0.4767, 0.0478, 0.8202], ["P", "2i", 0.4997, 0.3349, 0.6411], ["O", "2i", 0.0858, 0.2925, 0.3505], ["O", "2i", 0.0904, 0.2688, 0.1003], ["O", "2i", 0.1873, 0.0789, 0.8429], ["O", "2i", 0.2042, 0.3538, 0.6254], ["O", "2i", 0.3297, 0.8779, 0.0689], ["O", "2i", 0.3385, 0.6613, 0.4769], ["O", "2i", 0.3807, 0.5133, 0.2387], ["O", "2i", 0.452, 0.8608, 0.3062], ["O", "2i", 0.485, 0.1721, 0.2305]], "relaxed_in": "r²SCAN", "starting_structure": "a calculated one from the Materials Project"}, "values": {"net_doping_per_cm3": [1e+18, 1e+19, 1e+20, 1e+21], "seebeck_coefficient_microvolt_per_K": {"300 K": [-616, -419, -234, -96], "600 K": [-725, -527, -330, -144], "900 K": [-770, -572, -374, -179]}, "seebeck_coefficient_with_scattering_by_density_of_states_microvolt_per_K": {"300 K": [-531, -333, -144, 7], "600 K": [-643, -445, -248, -65], "900 K": [-704, -505, -308, -115]}, "seebeck_coefficient_by_axis_microvolt_per_K": {"best conducting": {"300 K": [-614, -417, -232, -95], "600 K": [-725, -527, -330, -145], "900 K": [-771, -572, -374, -180]}, "second": {"300 K": [-612, -415, -231, -95], "600 K": [-724, -526, -330, -144], "900 K": [-772, -573, -375, -180]}, "third": {"300 K": [-630, -433, -250, -97], "600 K": [-728, -530, -332, -141], "900 K": [-767, -568, -370, -174]}}, "conductivity_over_relaxation_time_1e18_per_ohm_m_s": {"300 K": [0.011, 0.11, 1.0, 6.6], "600 K": [0.0055, 0.055, 0.53, 4.1], "900 K": [0.0034, 0.034, 0.33, 2.8]}, "conductivity_over_relaxation_time_by_axis_1e18_per_ohm_m_s": {"best conducting": {"300 K": [0.017, 0.17, 1.5, 9.6], "600 K": [0.0082, 0.082, 0.79, 6.1], "900 K": [0.0051, 0.051, 0.5, 4.2]}, "second": {"300 K": [0.011, 0.11, 0.99, 6.4], "600 K": [0.0052, 0.052, 0.5, 3.9], "900 K": [0.0032, 0.032, 0.32, 2.7]}, "third": {"300 K": [0.0057, 0.056, 0.53, 3.7], "600 K": [0.003, 0.03, 0.29, 2.3], "900 K": [0.0019, 0.019, 0.18, 1.6]}}, "fermi_level_above_the_conduction_band_bottom_eV": {"300 K": [-0.12, -0.06, 0.01, 0.09], "600 K": [-0.32, -0.2, -0.08, 0.05], "900 K": [-0.55, -0.38, -0.19, 0.0]}, "conductivity_mass_in_electron_masses": {"300 K": [2.5, 2.6, 2.8, 4.3], "600 K": [5.1, 5.1, 5.3, 6.9], "900 K": [8.3, 8.3, 8.4, 10]}, "seebeck_mass_in_electron_masses": {"300 K": [2.6, 2.6, 2.8, 3.4], "600 K": [3.0, 3.0, 3.0, 2.9], "900 K": [2.8, 2.8, 2.8, 2.7]}, "highest_power_factor_over_relaxation_time_1e10_W_per_m_K2_s": {"300 K": 7.3, "600 K": 9.2, "900 K": 9.1}, "doping_at_that_power_factor_per_cm3": {"300 K": 4e+20, "600 K": 6e+20, "900 K": 8e+20}, "seebeck_coefficient_at_that_power_factor_microvolt_per_K": {"300 K": -143, "600 K": -189, "900 K": -195}, "gap_of_these_bands_eV": 4.1}, "ground_state": {"method": "r²SCAN", "program": "dft", "energy_above_hull_meV_per_atom": 0, "magnetic_order": "none"}, "notes_on_the_results": {"notes": ["The bands are r²SCAN's, corrected by a fit to HSE06's own levels at 38 k-points. Near the edges the fit misses a point that is left out of it by about 2 meV, on average.", "The bands have a gap of 4.10 eV, against a gap of 2.62 eV in r²SCAN with spin–orbit coupling.", "Within 0.3 eV of their bottom, the conduction bands have minima at the zone-boundary point k = (0, 0.5, −0.5) (one valley), at the zone-boundary point k = (0.5, −0.5, 0.5) (one valley, 0.09 eV higher), at the zone-boundary point k = (0.5, −0.5, 0) (one valley, 0.21 eV higher) and at the zone-boundary point k = (0.5, 0, −0.5) (one valley, 0.30 eV higher). Here k is in the reciprocal axes of the conventional cell. Valleys with a barrier of under 15 meV between them count as one. Where two bands cross, the interpolation can make the crossing look like a valley.", "The sums count the calculated bands' states within 1.2 eV of the band edges, with BoltzTraP2's limit on the Fermi function's argument (fd._FD_XMAX) set to 60. For the second set, our script finds the mean squared velocity at each energy in bins of 0.005 meV, on up to eight randomly shifted k-meshes.", "BoltzTraP2 interpolated the bands from 477 k-points that symmetry leaves distinct, and misses further points near the edges by about 1 meV. The crystal's lattice planes lie up to 10.3 Å apart, so each k-point near a band edge was put on a line of 12 across the zone, at right angles to those planes. As a check, the sums were repeated with lines of half as many, and with a Fourier series that is smoother from one line to the next, each time with other random shifts. That changes the given tables of Seebeck coefficients and conductivities by 2% or less, with a coefficient's size taken as at least 86 μV/K and at most 500."]}, "run_times": {"this_property": ["r²SCAN+SOC single point with band energies, 9 runs (26 atoms, 30 k-points): from 28 s (bands at 8 k-points) to 13 min (bands at 88 k-points) on 16 vCPUs, summing to 37 min.", "Gaussian-process model of a hybrid's correction to the bands, 3 runs: 1 to 2 s each on 4 vCPUs (Intel Xeon), summing to 4 s.", "HSE06+SOC single point with band energies, 3 runs (26 atoms, 12 k-points, light settings): from 1.8 min (bands at 9 k-points) to 2.8 min (bands at 12 k-points) on 32 vCPUs (AMD EPYC), summing to 6.5 min.", "BoltzTraP2, band interpolation and Boltzmann transport, 3 runs (26 atoms, 11 bands): from 15 s (240 irreducible k-points) to 20 s (477 irreducible k-points) on 4 vCPUs (AMD EPYC), summing to 55 s.", "BoltzTraP2, band interpolation and search for valleys (26 atoms, 11 bands, 130 irreducible k-points): 3 s on 4 vCPUs (AMD EPYC).", "Together these used 13 vCPU-hours."]}}